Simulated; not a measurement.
{"formula": "Cd4ZnTe5", "space_group": "R3m", "property": "lattice thermal conductivity", "of": {"temperature_K": 600}, "method": {"name": "the phonons' Boltzmann equation with three-phonon, four-phonon and isotope scattering, and wave-like tunnelling between branches, on forces from r²SCAN+rVV10", "program": "The DFT code, phono3py 4.13 and FourPhonon 1.3, with our own scripts for the force constants", "known_error": "In our tests near 300 K, some in PBEsol, crystals that were too anharmonic for this method or had imaginary modes came out at 0.3 to 4 times the measured value."}, "notes": ["Cd and Zn are ordered here on sites with like surroundings, over which a real sample may mix them at random. The conductivity is the ordered model's. Scattering by disorder is left out, so the disordered alloy's may be several times lower, above all where it mixes unlike masses.", "An element's sites are numbered in the order in which the structure lists them.", "Wavevectors q are in the reciprocal axes of the conventional cell.", "The values leave out spin–orbit coupling.", "The remaining notes are on the crystal's structure and ground state.", "Without spin–orbit coupling, a narrow gap in r²SCAN+rVV10 of a compound of Sb, Te, Hg or Tl can be too wide as well as too narrow.", "With spin–orbit coupling a gap in r²SCAN+rVV10 is usually too narrow, so it needn't be nearer the real one than the gap without."], "caution": "Some of these results are doubtful; see the notes after them.", "structure": {"cell": {"a": 4.543, "c": 55.94}, "sites": [["Cd", "3a", 0, 0, 0], ["Cd", "3a", 0, 0, 0.1969], ["Cd", "3a", 0, 0, 0.4015], ["Cd", "3a", 0, 0, 0.5985], ["Zn", "3a", 0, 0, 0.7997], ["Te", "3a", 0, 0, 0.1465], ["Te", "3a", 0, 0, 0.3512], ["Te", "3a", 0, 0, 0.5482], ["Te", "3a", 0, 0, 0.7526], ["Te", "3a", 0, 0, 0.9497]], "relaxed_in": "r²SCAN+rVV10", "starting_structure": "a calculated one from the Alexandria database"}, "values": {"conductivity_W_per_m_K": null}, "ground_state": {"method": "r²SCAN+rVV10", "program": "dft", "energy_above_hull_meV_per_atom": 14, "magnetic_order": "none"}, "notes_on_the_results": {"notes": ["The conductivity isn't settled, since in displacements as large as thermal motion's at 600 K the cubic forces are 33.4% of the harmonic ones, and we trust force constants of the lattice at rest only up to 30%. Its phonons' widths are on average 6.3% of their frequencies. The fitted force constants give no imaginary phonon.", "The solution itself came to 1.54 W/(m K), as a mean over directions. That and the figures below may be far off, and count as no values. In our tests, crystals that were too anharmonic mostly came out at 0.4 to 0.9 times their measured conductivities, but CuI at 4 times. The force constants were fitted to the forces in 142 randomly displaced supercells, with Born charges found by perturbation theory with r²SCAN.", "By direction, the solution came to 1.58 W/(m K) in the plane of a and b, and 1.46 along c.", "The heat capacity is 1.23 MJ/(m³ K). In displacements as large as classical thermal motion's, the cubic forces are 33% of the harmonic ones. The strongest bonds set that figure, which says little of a loosely held atom. Over all the modes, most of which carry little heat, the phonons' widths are on average 6.3% of their frequencies, and would be 3.2% without four-phonon scattering. Four-phonon collisions make 39% of the scattering of those that carry the heat.", "Half of the heat is carried by phonons below 24 cm⁻¹, and nine tenths below 69, in a spectrum that reaches 189. Half is carried by free paths of over 36 nm, in modes that hold 0.98% of the heat capacity. Half is carried by phonons that are faster than 1.6 km/s, and half by those that live longer than 21 ps. These medians follow whichever modes still carry the heat, so more scattering can raise them.", "By frequency, in steps of 10 cm⁻¹ from zero, the shares of the heat are 12, 29, 21, 11, 10, 5, 2, 2, 2 and 3%, with 3% above 100. By branch, counted from the lowest at each wavevector, the first 6 carry 21, 22, 13, 4, 5 and 4%, and the other 24 together 31%.", "These are the 8 modes with the largest shares of the heat on this mesh of 867 wavevectors, each with its number of equivalent wavevectors, its frequency, speed and lifetime, and their joint share: branch 3 at q = (1/17, 0, 0), ×6, 17 cm⁻¹, 3.5 km/s, 55 ps, 6.6%; branch 2 at q = (1/17, 0, 0), ×6, 8 cm⁻¹, 1.7 km/s, 160 ps, 4.4%; branch 1 at q = (1/17, 0, 0), ×6, 7 cm⁻¹, 1.6 km/s, 160 ps, 4.3%; branch 5 at q = (0, 0, 1), a wave that triples the cell, ×2, 22 cm⁻¹, 3.6 km/s, 38 ps, 2.4%; branch 1 at q = (1/17, 1/17, 1), ×12, 16 cm⁻¹, 1.8 km/s, 47 ps, 2.3%; branch 1 at q = (1/17, 0, 1), ×6, 13 cm⁻¹, 1.7 km/s, 78 ps, 2.2%; branch 2 at q = (0, 1/17, 1), ×6, 15 cm⁻¹, 2.0 km/s, 55 ps, 2.2%; branch 2 at q = (1/17, 1/17, 1), ×12, 17 cm⁻¹, 1.8 km/s, 41 ps, 2.1%. The modes nearest Γ also stand for the longer waves that the mesh misses, so their shares, and those of the lowest frequencies, depend on the mesh. The four-phonon rates are sampled at random, so the lifetime and share of a mode that is scattered mostly that way can be far off.", "It would be 84% higher without four-phonon scattering, the same with one isotope of each element, and 1% lower by relaxation times, which treat every collision as resisting the flow. The rise without four-phonon scattering is more than those collisions' share suggests, partly since it rests on modes with little other scattering, which are sampled coarsely. Tunnelling between modes gives 9% of it, or 0.15 W/(m K), which is left out of the shares of the heat above. Our own correction for the longest sound waves, which phono3py's mesh samples poorly, gives 11% of the conductivity. In grains of 100 nm, whose walls scatter every phonon, it is 1.07 W/(m K), or 69% as much. Of the heat in those grains, tunnelling aside, half is carried below 31 cm⁻¹ and nine tenths below 86, and the lowest three branches carry 43%. With the bulk crystal's tunnelling, the conductivity within such a grain is 1.12 W/(m K) along a, 1.12 along b and 0.96 along c. Tunnelling isn't calculated again for the mean values without four-phonon scattering, with one isotope of each element and in grains, but is held at 0.15 W/(m K).", "By the fitted force constants, the lowest optical mode at Γ is 21 cm⁻¹, moving the atoms mostly perpendicular to c, with 53% of its kinetic energy on Te (22% on Te5 and 14% on Te4) and 41% on Cd (22% on Cd4 and 13% on Cd3); and the lowest mode of the waves that double the cell, at q = (0, 0, 3/2), is 12 cm⁻¹, moving the atoms mostly perpendicular to c, with 56% of its kinetic energy on Te (19% on Te1 and 16% on Te4) and 34% on Cd (15% on Cd2 and 15% on Cd3). Under 40 cm⁻¹ the fit can be off by tens of cm⁻¹, and can hide a weak instability.", "At 600 K its phonons are strongly damped. Heat then also shifts their frequencies, which is left out, and can change the value by a third or more.", "A separate calculation of its harmonic spectrum, by frozen waves, found no imaginary mode at its own wavevectors."]}, "run_times": {"this_property": ["Drawing of randomly displaced supercells: 2 s on 4 vCPUs (AMD EPYC).", "r²SCAN+rVV10 single point, 146 runs: from 8 s (40 atoms, 4 k-points) to 67 s (50 atoms, 20 k-points) on 16 vCPUs (AMD EPYC), summing to 40 min.", "r²SCAN DFPT permittivity and Born charges with their ground state (10 atoms, 100 k-points, 200-point k-mesh for the density and further k-points of its own for the field's response): 7.3 min on 4 vCPUs (Intel Xeon 6975P-C).", "phono3py and FourPhonon, phonon Boltzmann transport with three-phonon scattering and randomly sampled four-phonon processes, after a fit of force constants to given forces (10 atoms, 867 three-phonon q-points): 2.9 min on 16 vCPUs (AMD EPYC).", "Together these used 12 vCPU-hours."]}}